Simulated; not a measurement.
{"formula": "CaZn(CO3)2", "space_group": "R-3", "property": "point defect", "of": {"defect": "Nd on Ca's site"}, "method": {"name": "r²SCAN supercell at one k-point, searched from several starting structures in PBEsol, corrected for its size, and set against HSE06's band edges, with the 4f electrons of Nd held in the core, as many as Nd³⁺ has", "program": "VASP 6.6.1, with our DFT code for the band edges and the permittivity, and pydefect 0.10.1 for the correction", "known_error": "This sort of defect wasn't checked systematically, but donors' levels deeper than 0.1 eV were 0.4 eV from measured ones on average, and anion vacancies' 0.6 eV; any level at which the 4f shell of Nd gains or loses an electron is missing, and so is any charge that needs one; formation energies were 0.5 eV off for Schottky and Frenkel pairs, nearly all in halides, and a like calculation of neutral oxygen vacancies was 0.8 eV off."}, "notes": ["Charges from +1 to −1 were calculated, in a supercell of 80 atoms whose images lie 9.6 Å apart. There, at one mean-value k-point, away from Γ, VASP relaxed ten defect structures with PBEsol, and then, with r²SCAN, the best at each charge that the defect held. A relaxation stops, often at its first step in the second functional, once it is predicted to gain under 4 meV more in the first or 8 meV in the second, and that gain is counted. One that runs out of steps may have up to 50 meV left. The size correction (after Kumagai and Oba) uses a static permittivity of 8.0 to 9.9 by axis.", "The 4f electrons of Nd are held in the core, so any band edge, level or trapping that they would bring is left out.", "This Nd has its usual valence at a charge of +1, so at −1 the last electrons may be trapped on the host's atoms beside it. Only the nearest neighbours are listed, so longer bonds may be left out. HSE06 often makes so wide a gap too narrow, by a few tenths of an eV or, in the widest, by over 2 eV, so levels may lie further from one edge or both than is given, and one just inside the true gap may be missed. The edges' error also passes into the formation energies of charged states, and of those with a shallow or localised carrier.", "The remaining notes are on the crystal's structure and ground state.", "The gap in r²SCAN is typically 20 to 30% too narrow, by our tests."], "values": {"host_band_gap_eV": 6.18, "stable_charges": [1, -1], "transition_levels": [{"charges": "+1/-1", "above_valence_band_eV": 5.06, "below_conduction_band_eV": 1.12}], "formation_energy_with_fermi_level_at_valence_band_top_eV": {"+1": -2.25, "0": 2.94, "-1": 7.87}, "formation_energy_with_fermi_level_in_mid_gap_eV": 0.83, "growth_for_these_energies": {"favours_the_defect": "most", "chemical_potentials_from_elements_at_0_K_eV": {"Nd": -6.62, "Ca": -5.27}, "in_equilibrium_with": ["elemental C", "solid CaCO₃ from the Materials Project", "solid ZnCO₃ from the Materials Project", "solid ZnO from the Materials Project", "solid Nd₂(CO₃)₃ (structure by analogy)"]}, "capture_of_a_carrier": {"charge_before": -1, "captures": "hole", "zero_phonon_line_eV": 4.93, "relaxation_energy_eV": 1.74, "mean_phonon_energy_meV": 90, "huang_rhys_factor": null, "classical_barrier_to_nonradiative_capture_eV": 1.46, "emission_peak_if_radiative_eV": 3.19, "emission_width_at_300_K_eV": 0.96}}, "structure": {"cell": {"a": 4.812, "c": 16.017}, "sites": [["Ca", "3a", 0, 0, 0], ["Zn", "3b", 0, 0, 0.5], ["C", "6c", 0, 0, 0.2423], ["O", "18f", 0.0275, 0.2799, 0.2436]], "relaxed_in": "r²SCAN", "starting_structure": "a calculated one from the Materials Project"}, "ground_state": {"method": "r²SCAN", "program": "our DFT code", "energy_above_hull_meV_per_atom": 1, "magnetic_order": "none"}, "notes_on_the_results": {"notes": ["Aligned by the mean electrostatic potential, HSE06's valence-band top lies 0.94 eV below r²SCAN's, and its conduction-band bottom 0.48 eV above r²SCAN's, whose gap is 4.75 eV with the supercell's settings. Unless it is said below, a deep level stays put while those edges move, so its depth changes by that edge's shift.", "The level (+1/−1) takes more than one electron at once (negative U), and there the charge 0 lies 0.14 eV higher.", "At a charge of +1, it has 6 O at 2.40 Å, where Ca had 6 O at 2.36 Å. At a charge of −1, it has 1 C at 2.41 Å and 7 O at 2.41 to 2.68 Å, where Ca had 6 O at 2.36 Å, and lies 0.5 Å off the site, and one O atom has moved 0.7 Å away from the defect's site.", "At a charge of −1 the defect can capture a hole from the valence-band top, which frees 4.93 eV. The atoms then move, by 5.2 amu^½ Å in mass-weighted distance, and give 1.74 eV to phonons, so the emission peaks at 3.19 eV. Of that relaxation, 0.40 eV is the correction for the cell's size, mostly for the ions' polarisation beyond it. The motion and its forces are only those within the cell. By the forces that set off that motion, the phonons' mean energy is 90 meV, and so the Huang–Rhys factor is 19. That makes the band 0.93 eV wide at half its height in the cold, and 0.96 eV at 300 K. The two states' parabolas cross 1.5 eV up, which is the classical barrier to capture without light. Any error in HSE06's gap passes into these energies. This capture is at the level (0/−1), 4.93 eV above the valence-band top and 1.25 eV below the conduction-band bottom. That isn't among the levels above, since the state at a charge of 0 misses being stable by 0.14 eV where it comes nearest. In that state, with one unpaired electron and 44% of the atoms' spin on one C, it has 7 O at 2.32 to 2.70 Å and 1 C at 2.65 Å, where Ca had 6 O at 2.36 Å, and lies 0.3 Å off the site. Stiff modes rule the phonons' mean energy, and far softer ones the atoms' motion, so that Huang–Rhys factor can't be trusted. This isn't the light of a transition within Nd's own d or f shells, which wasn't calculated. The hole is taken from its band's edge, though by this method it first traps itself in this crystal, by 0.79 eV, which would lower the zero-phonon line by as much. In our tests in GaN, this method's emission peaks were 0.15 to 0.9 eV too low.", "O₂ is taken as no richer than at 1000 K and 1 bar, and all else is at 0 K. With the Fermi level less than 2.25 eV above the valence-band top its energy is below zero, so it would form until it had pushed the Fermi level back."]}, "run_times": {"this_property": ["Our DFT code, r²SCAN single point (10 atoms, 98 k-points): 5 s on 4 vCPUs (AMD EPYC).", "Our DFT code, HSE06 single point with band energies (10 atoms, 4×4×4 k-mesh, bands at 2 k-points): 18 s on 16 vCPUs (AMD EPYC).", "Our DFT code, r²SCAN single point with band energies (10 atoms, 196 k-points, bands at 4 k-points): 7 s on 4 vCPUs (AMD EPYC).", "Our DFT code, r²SCAN DFPT Γ-point phonons, permittivity and Born charges with their ground state (10 atoms, 98 k-points, further k-points of its own for the field's response): 14 s on 16 vCPUs (AMD EPYC).", "pydefect, finite-size charge corrections, 10 runs: 2 s each on 4 vCPUs (AMD EPYC), summing to 20 s.", "Its runs, timed or not, include those on the perfect crystal, and any on an element, but not those behind its hull of competing phases."]}}